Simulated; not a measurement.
{"formula": "MnRu5Al6", "space_group": "Cmmm", "property": "orbital make-up of the electronic states", "method": {"name": "r²SCAN, with Löwdin's projections of the states", "program": "our DFT code", "known_error": "In our tests on 61 crystals, our DFT code and VASP agreed within 0.05 eV on a centre and 1 point on a share nine times in ten, but another choice of orbitals often changes a share by 10 to 60% of itself, and typically moves a centre by 0.1 eV, or by 0.3 for an early metal's d and 0.7 for a metal's p."}, "notes": ["Our DFT code projects the states on free atoms' orbitals, made orthogonal by Löwdin's method, and our own script averages over energy, so counts and shares are approximate.", "A shell's centre is the mean energy of the middle 80% of its filled states, over all its element's atoms, and its marks are the means around their 10% and 90% points. Its count includes its share of the bonds, so a formally empty shell has one too.", "Energies are from the Fermi level, and states are counted down to −12 eV, or −17 for Al 3p. A shell may have gaps between its marks, so its centre is a mean and needn't be a level. Weight in a distant band can pull a mark far out, and the centre too.", "Densities of states are of both spins, and are converged to about 5%, except beside narrow peaks and in dips. Those at the Fermi level are averaged over about 0.1 eV, so beside a steep edge they take in its tail.", "The rest of the states lies in shells that aren't named, such as most elements' outer s, or in no orbital, as between the atoms. Most metals' empty p shells aren't projected on, so their neighbours' counts and shares take in part of that weight.", "The remaining notes are on the crystal's structure and ground state.", "r²SCAN can give a metal moments that are too large, or that the real one lacks, and can choose the wrong order."], "caution": "The crystal's structure or ground state is in some doubt; see the notes after the results.", "values": {"filled_shells": {"Mn 3d": {"electrons_per_atom": 5.6, "centre_eV": -2.95, "lower_mark_eV": -4.7, "upper_mark_eV": -1.1}, "Ru 4d": {"electrons_per_atom": 7.7, "centre_eV": -2.17, "lower_mark_eV": -4.9, "upper_mark_eV": -0.6}, "Al 3p": {"electrons_per_atom": 2.0, "centre_eV": -3.77, "lower_mark_eV": -7.2, "upper_mark_eV": -1.0}}, "states_at_the_fermi_level_per_eV_per_atom": 0.4, "mean_states_per_eV_per_atom_in_ranges_from_the_fermi_level": {"−1.5 to 0 eV": 1.06, "−0.3 to 0 eV": 0.55, "0 to 0.3 eV": 0.35, "0 to 1.5 eV": 0.33}, "shares_at_the_fermi_level_percent": {"Ru 4d": 67, "Al 3p": 19, "Mn 3d": 6, "the rest": 8}, "states_at_the_fermi_level_per_eV_per_atom_of_its_element": {"Mn 3d": 0.3, "Ru 4d": 0.64, "Al 3p": 0.16}}, "structure": {"cell": {"a": 4.204, "b": 12.682, "c": 6.03}, "sites": [["Mn", "2a", 0, 0, 0], ["Ru", "2d", 0, 0, 0.5], ["Ru", "4i", 0, 0.3418, 0], ["Ru", "4j", 0, 0.3353, 0.5], ["Al", "4l", 0, 0.5, 0.2652], ["Al", "8n", 0, 0.1726, 0.2564]], "relaxed_in": "r²SCAN", "starting_structure": "a calculated one from the Alexandria database"}, "ground_state": {"method": "r²SCAN", "program": "our DFT code", "energy_above_hull_meV_per_atom": 14, "magnetic_order": "antiferromagnetic"}, "notes_on_the_results": {"notes": ["Within 1.5 eV of the Fermi level the density of states, per eV and atom and averaged over about 0.1 eV, is highest (1.40) at −1.20 eV. It stays above half of that from −2.73 to −0.23 eV, which reaches beyond those 1.5 eV. Within 1.5 eV of the Fermi level it is lowest (0.17) at +0.95 eV.", "The remaining notes are on the crystal's structure and ground state.", "The crystal lies 14 meV per atom above another structure of this formula, one built by analogy with a form of FeRu₅Al₆, in space group Immm."]}, "run_times": {"this_property": ["Our DFT code, r²SCAN single point with density of states (24 atoms, 243 k-points, 1,734-point k-mesh for the density of states, spin-polarised): 3.3 min on 16 vCPUs (AMD EPYC)."]}}